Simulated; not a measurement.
{"series": "A free film of a compound in the phase monoclinic (P2₁/c) with (-111) faces, 6 layers of cations thick, at its crystal's own lattice, bare, doped with 1 × (1 Mg for the host's cation and 1 O vacancy) in the cell", "what_changes": "the compound", "about": "These values are gathered from the members' own records, and the series may have further members that aren't given here. A pair of members is compared in the methods that have both. The methods disagree on it if two put it in opposite orders, each by more than any stated margin, and it's otherwise too close to tell if one is within that margin. Signs are counted likewise. A percentage is null where the mean size is within the margin. Agreement between methods doesn't show that they're right.", "quantities": [{"quantity": "the segregation energy from the middle to the top layer, in eV for each atom of the first-named dopant", "methods_and_checks": ["Single points, in VASP unless another code is named, on r²SCAN+rVV10 structures that the learned potential PET-MAD searched, at 0 K with static nuclei. One-shot HSE06 is HSE06's energy and levels on r²SCAN+rVV10's orbitals, without self-consistency. Each member is in the lowest form that was found to keep its phase and its dopants' depth, and their sites in those needn't be alike. r²SCAN+rVV10's segregation energies, against 4 estimated from annealed surfaces (Y in ZrO2 and Al2O3, Ca in MgO and Mg in Al2O3): 143% off on average (our mark is 50%), and 3 are too large in size; 4 of 4 have the right sign. This missed our marks. Their trends across dopants, and the solution energies, are unchecked. A search with twice the effort, from another seed, found a lower form, by over 0.05 eV a cell, in 3 of 35 of the dopants' depths that keep their phase. The largest gain was 1.05 eV a cell, or 70% of their mean solution energy."], "members": [{"member": "HfO2", "note": "Its record lists doubts. With the dopants in the second layer, the O vacancy has ended at or partly at the top face, so the values there include its own segregation.", "r²SCAN+rVV10": -1.905, "r²SCAN": -1.773, "PBEsol": -1.708, "LDA": -1.871, "one-shot HSE06": -1.703}, {"member": "ZrO2", "note": "Its record lists doubts. With the dopants in the second layer, the O vacancy has ended at or partly at the top face, so the values there include its own segregation.", "r²SCAN+rVV10": -1.708, "r²SCAN": -1.61, "PBEsol": -1.58, "LDA": -1.729, "one-shot HSE06": -1.613}, {"member": "Hf0.5Zr0.5O2", "note": "Its record lists doubts. With the dopants in the second layer, the O vacancy has ended at or partly at the top face, so the values there include its own segregation.", "r²SCAN+rVV10": -1.786, "r²SCAN": -1.665, "PBEsol": -1.625, "LDA": -1.781, "one-shot HSE06": -1.622}], "agreement": {"margin": 0.03, "all methods": {"on_each_member's_sign": {"agree": 3, "disagree": 0}, "on_each_pair's_order": {"agree": 2, "disagree": 0, "too_close_to_tell": 1}}, "r²SCAN against r²SCAN+rVV10": {"on_each_member's_sign": {"agree": 3, "disagree": 0}, "on_each_pair's_order": {"agree": 3, "disagree": 0}, "mean_difference": 0.117, "mean_absolute_difference_as_percent_of_the_mean_size": 6.5, "mean_absolute_difference_in_changes_between_members_as_percent_of_their_mean_size": 17.3}, "PBEsol against r²SCAN+rVV10": {"on_each_member's_sign": {"agree": 3, "disagree": 0}, "on_each_pair's_order": {"agree": 3, "disagree": 0}, "mean_difference": 0.162, "mean_absolute_difference_as_percent_of_the_mean_size": 9.0, "mean_absolute_difference_in_changes_between_members_as_percent_of_their_mean_size": 35.0}, "LDA against r²SCAN+rVV10": {"on_each_member's_sign": {"agree": 3, "disagree": 0}, "on_each_pair's_order": {"agree": 3, "disagree": 0}, "mean_difference": 0.006, "mean_absolute_difference_as_percent_of_the_mean_size": 1.1, "mean_absolute_difference_in_changes_between_members_as_percent_of_their_mean_size": 27.9}, "one-shot HSE06 against r²SCAN+rVV10": {"on_each_member's_sign": {"agree": 3, "disagree": 0}, "on_each_pair's_order": {"agree": 2, "disagree": 0, "too_close_to_tell": 1}, "mean_difference": 0.154, "mean_absolute_difference_as_percent_of_the_mean_size": 8.5, "mean_absolute_difference_in_changes_between_members_as_percent_of_their_mean_size": 54.3}}}, {"quantity": "the segregation energy from the middle to the second layer, in eV for each atom of the first-named dopant", "methods_and_checks": ["Single points, in VASP unless another code is named, on r²SCAN+rVV10 structures that the learned potential PET-MAD searched, at 0 K with static nuclei. One-shot HSE06 is HSE06's energy and levels on r²SCAN+rVV10's orbitals, without self-consistency. Each member is in the lowest form that was found to keep its phase and its dopants' depth, and their sites in those needn't be alike. r²SCAN+rVV10's segregation energies, against 4 estimated from annealed surfaces (Y in ZrO2 and Al2O3, Ca in MgO and Mg in Al2O3): 143% off on average (our mark is 50%), and 3 are too large in size; 4 of 4 have the right sign. This missed our marks. Their trends across dopants, and the solution energies, are unchecked. A search with twice the effort, from another seed, found a lower form, by over 0.05 eV a cell, in 3 of 35 of the dopants' depths that keep their phase. The largest gain was 1.05 eV a cell, or 70% of their mean solution energy."], "members": [{"member": "HfO2", "note": "Its record lists doubts. With the dopants in the second layer, the O vacancy has ended at or partly at the top face, so the values there include its own segregation.", "r²SCAN+rVV10": -0.77, "r²SCAN": -0.673, "PBEsol": -0.656, "LDA": -0.802, "one-shot HSE06": -0.653}, {"member": "ZrO2", "note": "Its record lists doubts. With the dopants in the second layer, the O vacancy has ended at or partly at the top face, so the values there include its own segregation.", "r²SCAN+rVV10": -0.74, "r²SCAN": -0.659, "PBEsol": -0.67, "LDA": -0.81, "one-shot HSE06": -0.683}, {"member": "Hf0.5Zr0.5O2", "note": "Its record lists doubts. With the dopants in the second layer, the O vacancy has ended at or partly at the top face, so the values there include its own segregation.", "r²SCAN+rVV10": -0.729, "r²SCAN": -0.636, "PBEsol": -0.661, "LDA": -0.814, "one-shot HSE06": -0.641}], "agreement": {"margin": 0.03, "all methods": {"on_each_member's_sign": {"agree": 3, "disagree": 0}, "on_each_pair's_order": {"agree": 0, "disagree": 0, "too_close_to_tell": 3}}, "r²SCAN against r²SCAN+rVV10": {"on_each_member's_sign": {"agree": 3, "disagree": 0}, "on_each_pair's_order": {"agree": 1, "disagree": 0, "too_close_to_tell": 2}, "mean_difference": 0.0903, "mean_absolute_difference_as_percent_of_the_mean_size": 12.1, "mean_absolute_difference_in_changes_between_members_as_percent_of_their_mean_size": null}, "PBEsol against r²SCAN+rVV10": {"on_each_member's_sign": {"agree": 3, "disagree": 0}, "on_each_pair's_order": {"agree": 0, "disagree": 0, "too_close_to_tell": 3}, "mean_difference": 0.084, "mean_absolute_difference_as_percent_of_the_mean_size": 11.3, "mean_absolute_difference_in_changes_between_members_as_percent_of_their_mean_size": null}, "LDA against r²SCAN+rVV10": {"on_each_member's_sign": {"agree": 3, "disagree": 0}, "on_each_pair's_order": {"agree": 0, "disagree": 0, "too_close_to_tell": 3}, "mean_difference": -0.0623, "mean_absolute_difference_as_percent_of_the_mean_size": 8.4, "mean_absolute_difference_in_changes_between_members_as_percent_of_their_mean_size": null}, "one-shot HSE06 against r²SCAN+rVV10": {"on_each_member's_sign": {"agree": 3, "disagree": 0}, "on_each_pair's_order": {"agree": 0, "disagree": 0, "too_close_to_tell": 3}, "mean_difference": 0.0873, "mean_absolute_difference_as_percent_of_the_mean_size": 11.7, "mean_absolute_difference_in_changes_between_members_as_percent_of_their_mean_size": null}}}, {"quantity": "the segregation energy from the second to the top layer, in eV for each atom of the first-named dopant", "methods_and_checks": ["Single points, in VASP unless another code is named, on r²SCAN+rVV10 structures that the learned potential PET-MAD searched, at 0 K with static nuclei. One-shot HSE06 is HSE06's energy and levels on r²SCAN+rVV10's orbitals, without self-consistency. Each member is in the lowest form that was found to keep its phase and its dopants' depth, and their sites in those needn't be alike. r²SCAN+rVV10's segregation energies, against 4 estimated from annealed surfaces (Y in ZrO2 and Al2O3, Ca in MgO and Mg in Al2O3): 143% off on average (our mark is 50%), and 3 are too large in size; 4 of 4 have the right sign. This missed our marks. Their trends across dopants, and the solution energies, are unchecked. A search with twice the effort, from another seed, found a lower form, by over 0.05 eV a cell, in 3 of 35 of the dopants' depths that keep their phase. The largest gain was 1.05 eV a cell, or 70% of their mean solution energy."], "members": [{"member": "HfO2", "note": "Its record lists doubts. With the dopants in the second layer, the O vacancy has ended at or partly at the top face, so the values there include its own segregation.", "r²SCAN+rVV10": -1.135, "r²SCAN": -1.1, "PBEsol": -1.052, "LDA": -1.068, "one-shot HSE06": -1.05}, {"member": "ZrO2", "note": "Its record lists doubts. With the dopants in the second layer, the O vacancy has ended at or partly at the top face, so the values there include its own segregation.", "r²SCAN+rVV10": -0.968, "r²SCAN": -0.951, "PBEsol": -0.91, "LDA": -0.919, "one-shot HSE06": -0.93}, {"member": "Hf0.5Zr0.5O2", "note": "Its record lists doubts. With the dopants in the second layer, the O vacancy has ended at or partly at the top face, so the values there include its own segregation.", "r²SCAN+rVV10": -1.056, "r²SCAN": -1.029, "PBEsol": -0.964, "LDA": -0.967, "one-shot HSE06": -0.981}], "agreement": {"margin": 0.03, "all methods": {"on_each_member's_sign": {"agree": 3, "disagree": 0}, "on_each_pair's_order": {"agree": 3, "disagree": 0}}, "r²SCAN against r²SCAN+rVV10": {"on_each_member's_sign": {"agree": 3, "disagree": 0}, "on_each_pair's_order": {"agree": 3, "disagree": 0}, "mean_difference": 0.0263, "mean_absolute_difference_as_percent_of_the_mean_size": 2.5, "mean_absolute_difference_in_changes_between_members_as_percent_of_their_mean_size": 10.8}, "PBEsol against r²SCAN+rVV10": {"on_each_member's_sign": {"agree": 3, "disagree": 0}, "on_each_pair's_order": {"agree": 3, "disagree": 0}, "mean_difference": 0.0777, "mean_absolute_difference_as_percent_of_the_mean_size": 7.4, "mean_absolute_difference_in_changes_between_members_as_percent_of_their_mean_size": 20.4}, "LDA against r²SCAN+rVV10": {"on_each_member's_sign": {"agree": 3, "disagree": 0}, "on_each_pair's_order": {"agree": 3, "disagree": 0}, "mean_difference": 0.0683, "mean_absolute_difference_as_percent_of_the_mean_size": 6.5, "mean_absolute_difference_in_changes_between_members_as_percent_of_their_mean_size": 24.0}, "one-shot HSE06 against r²SCAN+rVV10": {"on_each_member's_sign": {"agree": 3, "disagree": 0}, "on_each_pair's_order": {"agree": 3, "disagree": 0}, "mean_difference": 0.066, "mean_absolute_difference_as_percent_of_the_mean_size": 6.3, "mean_absolute_difference_in_changes_between_members_as_percent_of_their_mean_size": 28.1}}}, {"quantity": "the solution energy in the middle, against the dopants' and the host's own compounds, in eV for each atom of the first-named dopant", "methods_and_checks": ["Single points, in VASP unless another code is named, on r²SCAN+rVV10 structures that the learned potential PET-MAD searched, at 0 K with static nuclei. One-shot HSE06 is HSE06's energy and levels on r²SCAN+rVV10's orbitals, without self-consistency. Each member is in the lowest form that was found to keep its phase and its dopants' depth, and their sites in those needn't be alike. r²SCAN+rVV10's segregation energies, against 4 estimated from annealed surfaces (Y in ZrO2 and Al2O3, Ca in MgO and Mg in Al2O3): 143% off on average (our mark is 50%), and 3 are too large in size; 4 of 4 have the right sign. This missed our marks. Their trends across dopants, and the solution energies, are unchecked. A search with twice the effort, from another seed, found a lower form, by over 0.05 eV a cell, in 3 of 35 of the dopants' depths that keep their phase. The largest gain was 1.05 eV a cell, or 70% of their mean solution energy."], "members": [{"member": "HfO2", "note": "Its record lists doubts. With the dopants in the second layer, the O vacancy has ended at or partly at the top face, so the values there include its own segregation.", "r²SCAN+rVV10": 2.2, "r²SCAN": 2.05, "PBEsol": 1.953, "LDA": 2.163, "one-shot HSE06": 1.939}, {"member": "ZrO2", "note": "Its record lists doubts. With the dopants in the second layer, the O vacancy has ended at or partly at the top face, so the values there include its own segregation.", "r²SCAN+rVV10": 2.099, "r²SCAN": 1.976, "PBEsol": 1.879, "LDA": 2.08, "one-shot HSE06": 1.899}, {"member": "Hf0.5Zr0.5O2", "note": "Its record lists doubts. With the dopants in the second layer, the O vacancy has ended at or partly at the top face, so the values there include its own segregation.", "r²SCAN+rVV10": 2.109, "r²SCAN": 1.974, "PBEsol": 1.891, "LDA": 2.097, "one-shot HSE06": 1.883}], "agreement": {"margin": 0.03, "all methods": {"on_each_member's_sign": {"agree": 3, "disagree": 0}, "on_each_pair's_order": {"agree": 2, "disagree": 0, "too_close_to_tell": 1}}, "r²SCAN against r²SCAN+rVV10": {"on_each_member's_sign": {"agree": 3, "disagree": 0}, "on_each_pair's_order": {"agree": 2, "disagree": 0, "too_close_to_tell": 1}, "mean_difference": -0.136, "mean_absolute_difference_as_percent_of_the_mean_size": 6.4, "mean_absolute_difference_in_changes_between_members_as_percent_of_their_mean_size": 26.7}, "PBEsol against r²SCAN+rVV10": {"on_each_member's_sign": {"agree": 3, "disagree": 0}, "on_each_pair's_order": {"agree": 2, "disagree": 0, "too_close_to_tell": 1}, "mean_difference": -0.228, "mean_absolute_difference_as_percent_of_the_mean_size": 10.7, "mean_absolute_difference_in_changes_between_members_as_percent_of_their_mean_size": 28.7}, "LDA against r²SCAN+rVV10": {"on_each_member's_sign": {"agree": 3, "disagree": 0}, "on_each_pair's_order": {"agree": 2, "disagree": 0, "too_close_to_tell": 1}, "mean_difference": -0.0227, "mean_absolute_difference_as_percent_of_the_mean_size": 1.1, "mean_absolute_difference_in_changes_between_members_as_percent_of_their_mean_size": 24.8}, "one-shot HSE06 against r²SCAN+rVV10": {"on_each_member's_sign": {"agree": 3, "disagree": 0}, "on_each_pair's_order": {"agree": 2, "disagree": 0, "too_close_to_tell": 1}, "mean_difference": -0.229, "mean_absolute_difference_as_percent_of_the_mean_size": 10.7, "mean_absolute_difference_in_changes_between_members_as_percent_of_their_mean_size": 60.4}}}, {"quantity": "the solution energy in the top layer, against the dopants' and the host's own compounds, in eV for each atom of the first-named dopant", "methods_and_checks": ["Single points, in VASP unless another code is named, on r²SCAN+rVV10 structures that the learned potential PET-MAD searched, at 0 K with static nuclei. One-shot HSE06 is HSE06's energy and levels on r²SCAN+rVV10's orbitals, without self-consistency. Each member is in the lowest form that was found to keep its phase and its dopants' depth, and their sites in those needn't be alike. r²SCAN+rVV10's segregation energies, against 4 estimated from annealed surfaces (Y in ZrO2 and Al2O3, Ca in MgO and Mg in Al2O3): 143% off on average (our mark is 50%), and 3 are too large in size; 4 of 4 have the right sign. This missed our marks. Their trends across dopants, and the solution energies, are unchecked. A search with twice the effort, from another seed, found a lower form, by over 0.05 eV a cell, in 3 of 35 of the dopants' depths that keep their phase. The largest gain was 1.05 eV a cell, or 70% of their mean solution energy."], "members": [{"member": "HfO2", "note": "Its record lists doubts. With the dopants in the second layer, the O vacancy has ended at or partly at the top face, so the values there include its own segregation.", "r²SCAN+rVV10": 0.295, "r²SCAN": 0.277, "PBEsol": 0.245, "LDA": 0.293, "one-shot HSE06": 0.236}, {"member": "ZrO2", "note": "Its record lists doubts. With the dopants in the second layer, the O vacancy has ended at or partly at the top face, so the values there include its own segregation.", "r²SCAN+rVV10": 0.391, "r²SCAN": 0.366, "PBEsol": 0.298, "LDA": 0.35, "one-shot HSE06": 0.286}, {"member": "Hf0.5Zr0.5O2", "note": "Its record lists doubts. With the dopants in the second layer, the O vacancy has ended at or partly at the top face, so the values there include its own segregation.", "r²SCAN+rVV10": 0.323, "r²SCAN": 0.309, "PBEsol": 0.266, "LDA": 0.316, "one-shot HSE06": 0.261}], "agreement": {"margin": 0.03, "all methods": {"on_each_member's_sign": {"agree": 3, "disagree": 0}, "on_each_pair's_order": {"agree": 1, "disagree": 0, "too_close_to_tell": 2}}, "r²SCAN against r²SCAN+rVV10": {"on_each_member's_sign": {"agree": 3, "disagree": 0}, "on_each_pair's_order": {"agree": 2, "disagree": 0, "too_close_to_tell": 1}, "mean_difference": -0.019, "mean_absolute_difference_as_percent_of_the_mean_size": 5.6, "mean_absolute_difference_in_changes_between_members_as_percent_of_their_mean_size": 11.5}, "PBEsol against r²SCAN+rVV10": {"on_each_member's_sign": {"agree": 3, "disagree": 0}, "on_each_pair's_order": {"agree": 2, "disagree": 0, "too_close_to_tell": 1}, "mean_difference": -0.0667, "mean_absolute_difference_as_percent_of_the_mean_size": 19.8, "mean_absolute_difference_in_changes_between_members_as_percent_of_their_mean_size": 44.8}, "LDA against r²SCAN+rVV10": {"on_each_member's_sign": {"agree": 3, "disagree": 0}, "on_each_pair's_order": {"agree": 2, "disagree": 0, "too_close_to_tell": 1}, "mean_difference": -0.0167, "mean_absolute_difference_as_percent_of_the_mean_size": 5.0, "mean_absolute_difference_in_changes_between_members_as_percent_of_their_mean_size": 40.6}, "one-shot HSE06 against r²SCAN+rVV10": {"on_each_member's_sign": {"agree": 3, "disagree": 0}, "on_each_pair's_order": {"agree": 1, "disagree": 0, "too_close_to_tell": 2}, "mean_difference": -0.0753, "mean_absolute_difference_as_percent_of_the_mean_size": 22.4, "mean_absolute_difference_in_changes_between_members_as_percent_of_their_mean_size": 47.9}}}, {"quantity": "the change in the top's vacuum level over the bottom's, with the dopants in the top layer, in eV", "methods_and_checks": ["Single points, in VASP unless another code is named, on r²SCAN+rVV10 structures that the learned potential PET-MAD searched, at 0 K with static nuclei. One-shot HSE06 is HSE06's energy and levels on r²SCAN+rVV10's orbitals, without self-consistency. Each member is in the lowest form that was found to keep its phase and its dopants' depth, and their sites in those needn't be alike. It hasn't been checked against measurements. A search with twice the effort, from another seed, found a lower form, by over 0.05 eV a cell, in 3 of 35 of the dopants' depths that keep their phase. The largest gain was 1.05 eV a cell, or 70% of their mean solution energy. A doped film often has several nearly tied forms, and which is lowest can change the vacuum's step by 1 eV, or as much as its whole size."], "members": [{"member": "HfO2", "note": "Its record lists doubts. With the dopants in the second layer, the O vacancy has ended at or partly at the top face, so the values there include its own segregation.", "r²SCAN+rVV10": -0.3, "r²SCAN": -0.3, "PBEsol": -0.29, "LDA": -0.29}, {"member": "ZrO2", "note": "Its record lists doubts. With the dopants in the second layer, the O vacancy has ended at or partly at the top face, so the values there include its own segregation.", "r²SCAN+rVV10": -0.24, "r²SCAN": -0.24, "PBEsol": -0.24, "LDA": -0.24}, {"member": "Hf0.5Zr0.5O2", "note": "Its record lists doubts. With the dopants in the second layer, the O vacancy has ended at or partly at the top face, so the values there include its own segregation.", "r²SCAN+rVV10": -0.25, "r²SCAN": -0.25, "PBEsol": -0.25, "LDA": -0.26}], "agreement": {"margin": 0.05, "all methods": {"on_each_member's_sign": {"agree": 3, "disagree": 0}, "on_each_pair's_order": {"agree": 0, "disagree": 0, "too_close_to_tell": 3}}, "r²SCAN against r²SCAN+rVV10": {"on_each_member's_sign": {"agree": 3, "disagree": 0}, "on_each_pair's_order": {"agree": 1, "disagree": 0, "too_close_to_tell": 2}, "mean_difference": 0.0, "mean_absolute_difference_as_percent_of_the_mean_size": 0.0, "mean_absolute_difference_in_changes_between_members_as_percent_of_their_mean_size": null}, "PBEsol against r²SCAN+rVV10": {"on_each_member's_sign": {"agree": 3, "disagree": 0}, "on_each_pair's_order": {"agree": 0, "disagree": 0, "too_close_to_tell": 3}, "mean_difference": 0.00333, "mean_absolute_difference_as_percent_of_the_mean_size": 1.3, "mean_absolute_difference_in_changes_between_members_as_percent_of_their_mean_size": null}, "LDA against r²SCAN+rVV10": {"on_each_member's_sign": {"agree": 3, "disagree": 0}, "on_each_pair's_order": {"agree": 0, "disagree": 0, "too_close_to_tell": 3}, "mean_difference": 0.0, "mean_absolute_difference_as_percent_of_the_mean_size": 2.5, "mean_absolute_difference_in_changes_between_members_as_percent_of_their_mean_size": null}}}]}